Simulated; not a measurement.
{"formula": "AgSe5", "space_group": "Cc", "property": "electric field gradients and quadrupole couplings", "method": {"name": "r²SCAN+rVV10", "program": "dft", "known_error": "In our tests on 74 crystals, 83 quadrupole couplings of various elements lay typically 10% from the measured ones, and within 25% four times in five, though small ones can be far off."}, "notes": ["The gradients are for atoms at rest. Vzz is the tensor's principal value of largest size. A site's number counts its element's sites in the structure's order."], "structure": {"cell": {"a": 6.016, "b": 17.18, "c": 6.482, "beta": 95.77}, "sites": [["Ag", "4a", 0, 0.0188, 0], ["Se", "4a", 0.1634, 0.1973, 0.3678], ["Se", "4a", 0.2121, 0.4464, 0.7539], ["Se", "4a", 0.2618, 0.1326, 0.9354], ["Se", "4a", 0.3105, 0.0947, 0.5943], ["Se", "4a", 0.277, 0.3167, 0.8618]], "relaxed_in": "r²SCAN+rVV10", "starting_structure": "a calculated one from the Alexandria database"}, "values": {"sites": {"Ag": {"Vzz_1e21_V_per_m2": -6.01, "asymmetry": 0.55, "Vzz_axis": "at 36° to its shortest bond (to Se)"}, "Se1": {"Vzz_1e21_V_per_m2": -55.8, "asymmetry": 0.41}, "Se2": {"Vzz_1e21_V_per_m2": 31.5, "asymmetry": 0.64}, "Se3": {"Vzz_1e21_V_per_m2": 49.9, "asymmetry": 0.4}, "Se4": {"Vzz_1e21_V_per_m2": -40.1, "asymmetry": 0.7}, "Se5": {"Vzz_1e21_V_per_m2": -56.0, "asymmetry": 0.42}}}, "ground_state": {"method": "r²SCAN+rVV10", "program": "dft", "energy_above_hull_meV_per_atom": 138, "magnetic_order": "none"}, "notes_on_the_results": {"notes": ["By Löwdin's projections, Ag's d orbitals hold 9.78 electrons, and dxy + dx²−y² − (dxz + dyz)/2 − dz² is +0.05, with z along the axis of Vzz. These counts move charge from anions to cations, so they compare only between sites with like neighbours, and to about 0.03 electron. A positive imbalance makes Vzz more positive, but uneven p orbitals, which aren't counted, often outweigh it.", "At Se1, Se2, Se3, Se4 and Se5, a coarser mesh of k-points may change the gradient by up to a quarter, or by 0.04 × 10²¹ V/m² where it is small."]}, "run_times": {"this_property": ["r²SCAN+rVV10 single point with electric field gradients, 2 runs (12 atoms): 27 s (270 k-points) and 45 s (525 k-points) on 16 vCPUs (AMD EPYC).", "r²SCAN+rVV10 single point (12 atoms, 270 k-points): 41 s on 16 vCPUs (AMD EPYC).", "Together these used 30 vCPU-minutes."]}}